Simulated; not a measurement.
{"material": "amorphous Si₆₅Sr₃₅ oxide", "nominal_atomic_percent": {"O": 62.26, "Si": 24.53, "Sr": 13.21}, "how_its_cells_were_made": "The learned potential PET-MAD-S 1.6 cooled 6 melts of about 98 atoms (starting temperature 3600 to 4100 K) at 79 to 90 K/ps, with its pressure corrected to DFT's, to 45% of their starting temperature, and then to 300 K in a few ps. VASP, in r²SCAN+rVV10 without spin, then relaxed each glass's atoms and volume at 0 K. Springs kept the hot anions from pairing. So fast a quench leaves more disorder than a real glass has, and the composition may really crystallise or unmix.", "cell": "Number 5 of 6. One cell's values scatter about the glass's.", "atoms_in_the_cell": {"O": 61, "Si": 24, "Sr": 13}, "structure": {"method": "A learned potential's quench, last relaxed in r²SCAN+rVV10 by our DFT code.", "cubic_cell_side_angstrom": 11.206, "positions_angstrom": {"O": [[8.02, 4.24, 0.38], [5.12, 2.43, 4.58], [7.92, 6.39, 6.85], [1.54, 7.72, 8.28], [3.67, 0.19, 4.02], [10.79, 9.97, 0.34], [6.3, 4.84, 9.66], [0.9, 4.41, 2.16], [5.81, 7.33, 5.53], [10.5, 8.41, 6.75], [0.77, 5.9, 0.07], [10.4, 1.87, 3.62], [6.18, 7.85, 10.47], [7.19, 8.93, 8.16], [1.47, 7.01, 2.37], [3.19, 2.42, 11.12], [4.61, 1.49, 2.09], [6.14, 0.06, 3.68], [2.48, 4.6, 4.35], [6.07, 4.64, 5.96], [0.62, 0.18, 7.68], [6.93, 0.28, 8.72], [6.69, 10.81, 6.27], [2.15, 10.5, 5.94], [8.73, 4.29, 8.2], [1.0, 11.13, 3.72], [8.94, 2.41, 5.84], [1.27, 1.89, 5.82], [10.43, 6.23, 8.08], [8.27, 6.79, 9.4], [8.25, 0.69, 0.04], [1.1, 0.4, 10.22], [3.91, 8.14, 0.47], [11.19, 2.43, 9.04], [1.87, 2.3, 3.17], [9.92, 11.1, 9.29], [4.76, 9.96, 7.98], [7.97, 2.67, 3.26], [5.71, 6.11, 1.14], [5.6, 3.41, 0.73], [8.41, 9.13, 10.52], [10.67, 8.55, 9.44], [7.41, 6.6, 3.56], [6.8, 2.39, 9.91], [1.87, 4.95, 6.85], [2.6, 9.05, 3.73], [3.59, 3.91, 2.13], [1.93, 7.01, 5.05], [5.43, 8.46, 3.14], [5.61, 0.14, 10.97], [7.59, 9.06, 4.52], [8.57, 0.25, 4.48], [5.31, 6.37, 7.81], [0.31, 1.05, 1.47], [2.21, 10.33, 0.9], [4.09, 6.15, 10.13], [0.01, 8.57, 4.01], [11.15, 5.2, 5.04], [4.05, 4.05, 8.53], [10.14, 6.21, 2.13], [3.12, 1.26, 7.6]], "Si": [[1.87, 0.77, 6.77], [6.32, 6.12, 6.5], [4.96, 7.02, 0.09], [1.47, 5.46, 5.4], [6.72, 3.76, 10.8], [0.42, 5.91, 1.64], [8.83, 5.86, 8.17], [4.18, 2.74, 1.1], [4.89, 5.29, 9.0], [6.3, 10.27, 7.8], [1.41, 7.9, 3.74], [0.03, 0.85, 9.05], [6.49, 7.83, 4.07], [2.19, 3.86, 2.94], [2.39, 10.53, 4.32], [0.6, 1.34, 3.07], [9.88, 9.75, 10.2], [11.15, 7.75, 8.05], [0.85, 11.02, 0.53], [6.94, 0.77, 10.35], [7.19, 10.62, 4.73], [4.92, 1.17, 3.66], [7.45, 8.19, 9.56], [8.87, 1.91, 4.33]], "Sr": [[7.12, 2.74, 7.39], [6.14, 4.42, 3.23], [10.79, 3.57, 6.87], [3.61, 3.32, 6.28], [4.61, 10.02, 1.65], [3.47, 8.14, 6.89], [3.63, 0.35, 9.72], [10.57, 10.35, 5.59], [8.1, 6.6, 1.02], [9.58, 6.92, 4.68], [1.73, 8.03, 10.84], [1.87, 4.15, 9.8], [9.3, 2.42, 1.17]]}}, "density": {"method": "The volume that VASP's r²SCAN+rVV10 gave after the learned potential's quench.", "known_error": "It was 4% from the measured density (root mean square) in 45 oxide glasses and dense films.", "g_per_cm3": 3.29}, "thermal_conductivity": {"method": "Calculated by the harmonic theory of Allen and Feldman, in r²SCAN+rVV10 without spin, by our plane-wave PAW DFT code. That relaxed the cell's atoms again at its volume, to 0.003 eV/Å, and found its force constants by perturbation theory, at 500 eV and Γ. They were interpolated to 4×4×4 wavevectors, with the long-ranged forces of the Born charges. A mode's diffusivity sums its couplings to the others by the heat flux, and we gave that sum's delta function a Gaussian's standard deviation of 1.3 meV, which is four spacings of the lower half of the modes. The modes have Bose–Einstein statistics, and the structure is frozen at every temperature. Anharmonicity, the long free paths of sound waves, any electrons' heat and a film's interfaces are left out.", "known_error": "It usually reads low, and it failed its check on films. For about 55 bulk oxide glasses at room temperature, it gave a median 0.8 of the measured value, and 0.65 to 1.1 for eight in ten. About a quarter of those were measured as diffusivities, which we multiplied by our own heat capacities. For 19 oxide and nitride films the median was 0.8 too, but that range was 0.5 to 1.6, and it predicted the changes between one laboratory's films no better than assuming none. In–Zn and In–Ga–Zn oxides read 0.45 to 0.75, and no oxide of Hf or Zr could be checked. Other temperatures are nearly unchecked, and the cold values can be much lower still, as Si₃N₄'s was at 100 K.", "at_300_k_w_per_m_k": 0.667, "along_x_y_and_z_at_300_k_w_per_m_k": [0.585, 0.713, 0.702], "by_temperature_w_per_m_k": {"100 K": 0.385, "150 K": 0.497, "200 K": 0.572, "250 K": 0.626, "300 K": 0.667, "400 K": 0.723, "500 K": 0.759, "600 K": 0.783}}, "dielectric_response": {"method": "Perturbation theory in r²SCAN+rVV10 by our DFT code, on a shifted 2×2×2 mesh, with the ions' part from the harmonic modes at Γ. One soft mode can dominate that part in a cell.", "known_error": "These weren't themselves checked against measurements. In 356 oxide cells both constants were a median 2% above those of a method in VASP, whose static constant erred by about 25% against measured oxides. That one was 1.6 to 1.8 times too high for five of nine films with much La or Zr, and only 0.4 to 0.6 of the four highest measured constants, those of Nb₂O₅, SrTa₂O₆, LaLuO₃ and a bismuth borate.", "electronic_dielectric_constant": 2.58, "static_dielectric_constant": 8.12, "mean_born_charges_e": {"O": -1.74, "Si": 3.12, "Sr": 2.43}}, "run_times": ["r²SCAN+rVV10 relaxation, perturbation theory with a field and Allen–Feldman sums in our DFT code (98 atoms): 510 s on 16 vCPUs (AMD EPYC)."]}